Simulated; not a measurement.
{"formula": "V4Ir5Al", "space_group": "P4/mmm", "property": "electric field gradients and quadrupole couplings", "method": {"name": "r²SCAN", "program": "dft", "known_error": "These runs use the DFT code's usual PAW data, as the ground state did."}, "notes": ["The gradients are for atoms at rest. Vzz is the tensor's principal value of largest size. A coupling is the size of eQVzz/h, for the isotope's tabulated quadrupole moment Q (Stone, IAEA, INDC(NDS)-0833, 2021). A site's number counts its element's sites in the structure's order.", "Spin–orbit coupling is left out, which can move the gradients at and beside Ir. In our tests it moved some heavy elements' by next to nothing, and Bi's in Bi₂Se₃ by over half.", "The gradients are those of the magnetic state, whose order, uneven filling of the orbitals or slight distortion can give a site a gradient or an asymmetry that the structure's symmetry forbids. Where it makes a site's atoms differ, the largest is given. An NQR line leaves out the hyperfine field of that order, which would split it.", "The remaining notes are on the crystal's structure and ground state.", "r²SCAN can give a metal moments that are too large, or that the real one lacks, and can choose the wrong order."], "caution": "Some of these results are doubtful; see the notes after them.", "values": {"sites": {"V1": {"Vzz_1e21_V_per_m2": 1.04, "asymmetry": 0.29, "isotope": "51V", "quadrupole_coupling_size_MHz": 1.31, "highest_NQR_line_MHz": 0.278}, "V2": {"Vzz_1e21_V_per_m2": 0.63, "asymmetry": 0.39, "isotope": "51V", "quadrupole_coupling_size_MHz": 0.791, "highest_NQR_line_MHz": 0.167}, "Ir1": {"Vzz_1e21_V_per_m2": 8.76, "asymmetry": 0.03, "Vzz_axis": "along c", "isotope": "191Ir", "quadrupole_coupling_size_MHz": 173, "highest_NQR_line_MHz": 86.4}, "Ir2": {"Vzz_1e21_V_per_m2": 9.48, "asymmetry": 0.02, "Vzz_axis": "along c", "isotope": "191Ir", "quadrupole_coupling_size_MHz": 187, "highest_NQR_line_MHz": 93.5}, "Ir3": {"Vzz_1e21_V_per_m2": 20.9, "asymmetry": 0.0, "Vzz_axis": "along c", "isotope": "191Ir", "quadrupole_coupling_size_MHz": 412, "highest_NQR_line_MHz": 206}, "Al": {"Vzz_1e21_V_per_m2": -0.45, "asymmetry": 0.0, "isotope": "27Al", "quadrupole_coupling_size_MHz": 1.6, "highest_NQR_line_MHz": 0.479}}}, "structure": {"cell": {"a": 2.787, "c": 17.642}, "sites": [["V", "2g", 0, 0, 0.1015], ["V", "2g", 0, 0, 0.3053], ["Ir", "1c", 0.5, 0.5, 0], ["Ir", "2h", 0.5, 0.5, 0.2023], ["Ir", "2h", 0.5, 0.5, 0.4045], ["Al", "1b", 0, 0, 0.5]], "relaxed_in": "r²SCAN", "starting_structure": "a calculated one from the Alexandria database"}, "ground_state": {"method": "r²SCAN", "program": "dft", "energy_above_hull_meV_per_atom": 36, "magnetic_order": "antiferromagnetic"}, "notes_on_the_results": {"notes": ["At Ir1, a coarser mesh of k-points changes the gradient by 5%.", "By Löwdin's projections in the DFT code, Ir1's d orbitals hold 7.95 electrons, and dxy + dx²−y² − (dxz + dyz)/2 − dz² is −0.04, with z along the axis of Vzz; Ir2's d orbitals hold 7.95 electrons, and dxy + dx²−y² − (dxz + dyz)/2 − dz² is −0.05, with z along the axis of Vzz; Ir3's d orbitals hold 8.07 electrons, and dxy + dx²−y² − (dxz + dyz)/2 − dz² is −0.05, with z along the axis of Vzz. These counts move charge from anions to cations, so they compare only between sites with like neighbours, and to about 0.03 electron. A positive imbalance makes Vzz more positive, but uneven p orbitals, which aren't counted, often outweigh it.", "The gradient at Ir1, Ir2 and Ir3 is less sure than the known error says.", "At V1, V2 and Al, a coarser mesh of k-points may change the gradient by up to a quarter, or by 0.04 × 10²¹ V/m² where it is small.", "The remaining notes are on the crystal's structure and ground state.", "In its magnetic order, a distortion shifts atoms by up to 0.02 Å, which is averaged out in the structure that is given."]}, "run_times": {"this_property": ["r²SCAN single point with electric field gradients (40 atoms, 180 k-points, spin-polarised): 2.9 min on 16 vCPUs (Intel Xeon).", "r²SCAN single point with electric field gradients on a coarser k-mesh as a check (40 atoms, 108 k-points, spin-polarised): 2.7 min on 16 vCPUs (Intel Xeon).", "r²SCAN single point (40 atoms, 200 k-points, spin-polarised): 3.2 min on 16 vCPUs (AMD EPYC).", "Together these used 2.4 vCPU-hours."]}}